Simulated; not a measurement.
{"formula": "LaZnAsO", "space_group": "P4/nmm", "property": "surface energy and band edges", "of": {"face": "(1 0 1)", "termination": "As, with ZnO at 0.63 Å beneath it as cut"}, "method": {"name": "r²SCAN on a slab, with HSE06 for the band edges that are marked so", "program": "dft", "known_error": "In our tests on ten faces, ionisation energies were on average 0.4 eV off in HSE06 and 0.8 in r²SCAN, and up to 1.1 and 1.7 too low (MgO), and seven faces' affinities 0.3 and 0.4 eV off on average, and up to 0.9 and 1.2; the surface energy is untested."}, "notes": ["The band edges are the crystal's own, and leave out the face's states in the gap.", "The cut breaks 9.8 La–As (3.41 Å), 4.9 La–O (2.38 Å), 4.9 Zn–As (2.56 Å) and 4.9 Zn–Zn (2.89 Å) bonds per nm², for the two new faces together.", "The Zn–Zn pairs were taken for bonds by their distances alone. Here those atoms are at most weakly bonded to each other, so those pairs are better read as contacts.", "The slab is bare and stoichiometric. A learned potential (PET-OMat) chose its cut and starting positions, from which r²SCAN relaxed it, with its middle held. A reconstruction may have been missed."], "values": {"surface_energy_J_per_m2": 0.85, "ionisation_energy_eV": 4.6, "electron_affinity_eV": 3.72, "ionisation_energy_hse06_eV": 4.81, "electron_affinity_hse06_eV": 3.49, "gap_at_face_eV": 0.75, "filled_surface_states_above_valence_top_eV": 0.13, "tensile_surface_stress_averaged_over_directions_N_per_m": 0.9, "outer_atoms_move_out_from_slab_middle_A": {"As": 0.0}}, "structure": {"origin_choice": 2, "cell": {"a": 4.09, "c": 9.109}, "sites": [["La", "2c", 0.25, 0.25, 0.3662], ["Zn", "2a", 0.75, 0.25, 0], ["As", "2c", 0.25, 0.25, 0.8314], ["O", "2b", 0.75, 0.25, 0.5]], "relaxed_in": "r²SCAN", "starting_structure": "a calculated one from the Materials Project", "slab": {"atoms": 40, "thickness_A": 18.7, "surface_cell": {"a": 4.09, "b": 9.98, "gamma": 90.0}}}, "ground_state": {"method": "r²SCAN", "program": "dft", "energy_above_hull_meV_per_atom": 0, "magnetic_order": "none"}, "notes_on_the_results": {"notes": ["Another cut of this face gives 0.85 J/m².", "The remaining notes are on the crystal's structure and ground state.", "At its size, the gap in r²SCAN is typically 20 to 40% too narrow, by our tests, and can be under half the real one."]}, "run_times": {"this_property": ["The learned potential PET-OMat, first guess at the structure, which DFT may not use (8 atoms): 14 s on 4 vCPUs (AMD EPYC).", "The learned potential PET-OMat, screening and relaxations of candidate slabs, 3 runs (at most 128 atoms): from 39 s (1 face) to 3.3 min (12 faces) on 16 vCPUs (AMD EPYC), summing to 4.7 min.", "r²SCAN relaxation in a fixed cell, 8 runs (cell with vacuum): from 21 s (24 atoms, 18 k-points, 6 steps) to 51 s (48 atoms, 12 k-points, 5 steps) on 16 vCPUs (AMD EPYC), summing to 4.3 min.", "r²SCAN single point, 8 runs (cell with vacuum): from 14 s (24 atoms, 21 k-points) to 86 s (40 atoms, 28 k-points) on 16 vCPUs, summing to 3.7 min.", "r²SCAN single point, 7 runs: from 8 s (8 atoms, 252 k-points) to 45 s (32 atoms, 8 k-points, cell with vacuum) on 4 vCPUs (AMD EPYC), summing to 2.8 min.", "r²SCAN single point with band energies, 4 runs (bands at 21 k-points, cell with vacuum): from 42 s (40 atoms, 28 k-points) to 57 s (40 atoms, 21 k-points) on 16 vCPUs (AMD EPYC), summing to 3.3 min.", "r²SCAN single point with band energies, 2 runs (8 atoms, bands at 1 k-point): 10 s (147 k-points) and 10 s (128 k-points) on 4 vCPUs (AMD EPYC).", "HSE06 single point with band energies (8 atoms, 147 k-points, bands at 3 k-points): 16 s on 16 vCPUs (AMD EPYC).", "HSE06 single point, 4 runs (8 k-points, cell with vacuum): from 8.5 min (24 atoms) to 60 min (32 atoms) on 16 vCPUs (AMD EPYC), summing to 2.0 h.", "Together these used 36 vCPU-hours.", "These runs were for 4 cuts of its faces together."]}}